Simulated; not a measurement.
{"formula": "Hg2GaBr", "space_group": "P2_1/m", "property": "optical response and colour of a metal", "method": {"name": "r²SCAN+rVV10", "program": "dft", "known_error": "In our tests on 21 metals, its reflectance near 633 nm missed the measured one by 4 percentage points in the median, but by 19 to 28 in copper, TiN and AuAl₂, and in an earlier test by 38 in VN."}, "notes": ["The spectrum is that of independent particles, without local fields or spin–orbit coupling. The free electrons' damping isn't calculated, but taken as 0.1 eV. The transitions between bands are smeared by 0.1 eV, and their lifetimes, which would smooth peaks and dips, are left out.", "A reflectance is a flat surface's at normal incidence, and the colour is that of its mirror reflection in daylight. They and ε are means over polarisations. The film is free-standing and has that mean ε, and the sunlight is AM1.5G. The sphere is far smaller than the wavelength, and a value for a range is a mean over photon energy.", "The lowest plasmon is taken as the first energy at which ε₁ rises through zero with an ε₂ under 2, or under 5 if that zero is sharp. The strongest peak of energy loss can lie far higher."], "caution": "The crystal's structure or ground state is in some doubt; see the notes after the results.", "structure": {"cell": {"a": 4.489, "b": 4.189, "c": 11.394, "beta": 100.89}, "sites": [["Hg", "2e", 0.0682, 0.25, 0.12], ["Hg", "2e", 0.4289, 0.25, 0.8765], ["Ga", "2e", 0.6602, 0.25, 0.3512], ["Br", "2e", 0.798, 0.25, 0.602]], "relaxed_in": "r²SCAN+rVV10", "starting_structure": "a calculated one from the Alexandria database"}, "values": {"unscreened_plasma_energy_of_free_electrons_eV": 3.19, "least_unscreened_plasma_energy_over_polarisations_eV": 1.72, "polarisation_of_plasmon_and_onset": "in the direction in which the crystal conducts best", "lowest_plasmon_eV": 1.1, "interband_onset_eV": null, "width_of_clear_window_above_plasmon_eV": 0.3, "reflectance_percent": {"450 nm": 49, "550 nm": 54, "633 nm": 49, "650 nm": 47}, "permittivity_at_633_nm": {"ε1": 19, "ε2": 17}, "interband_ε2": {"0.5 eV": 11, "0.75 eV": 4.3, "1 eV": 1.2, "1.25 eV": 0.43, "1.5 eV": 1.4, "2 eV": 18, "3 eV": 14, "5 eV": 5.0}, "colour_CIELAB": {"L*": 78, "a*": -5, "b*": 3, "C*": 6}, "sunlight_absorbed_by_an_opaque_piece_percent": 56, "daylight_through_a_10_nm_film_percent": 20, "width_of_hyperbolic_range_eV": 0.34, "absorption_of_a_small_sphere_in_water_um2_per_um3": {"400 to 700 nm": 12, "700 to 1350 nm": 4.5}, "mean_interband_ε2_from_800_to_2500_nm": 3.0}, "ground_state": {"method": "r²SCAN+rVV10", "program": "dft", "energy_above_hull_meV_per_atom": 82, "magnetic_order": "none"}, "notes_on_the_results": {"notes": ["The free electrons' plasma energy is 3.19 eV (3.9 along a, 3.5 along b and 1.7 perpendicular to the ab plane). The plasmon is given for light polarised in the direction in which the crystal conducts best. With the transitions between bands, the lowest plasmon lies at 1.10 eV, where that polarisation's ε₁ rises through zero and ε₂, with the free electrons' part, is 1.8.", "Up to 8 eV, the mean ε₂ of the transitions between bands has a local peak of 23 at 2.3 eV. For light polarised in the direction in which the crystal conducts best, the ε₂ of the transitions between bands is already over 1 at 0.3 eV, the lowest energy that is looked at, so no onset is given. But it falls under 1 higher up. Counting only energies below 5 eV, it stays there longest from 1.04 eV, and that stretch ends at 1.41 eV. It stays under 1 from the plasmon up to 1.41 eV, which is a clear window of 0.30 eV.", "At 633 nm, by axis, ε is 17 + 24i along a, 20 + 25i along b and 21 + 1.4i perpendicular to the ab plane. Depending on the polarisation, the reflectance runs from 41 to 53%, a contrast of 11 points by the unrounded values.", "Between 0.5 and 5 eV, a small sphere of it in water absorbs with its most prominent peak at 1.02 eV, where its cross-section for each volume is 20 μm² per μm³ and ε is −3.4 + 2.5i for the polarisation that absorbs most. By 5 eV that cross-section has risen further, to 102. The sphere's plasmon needs ε₁ near −3.5 and a small ε₂.", "From 0.70 eV to 1.04 eV the crystal is hyperbolic: ε₁ is negative for one polarisation and positive for another, and in both larger in size than ε₂. The loss matters least at 0.84 eV, where ε is −14 + 5.3i along a and 6.5 + 2.4i perpendicular to the ab plane. Its lower end is set by the positive ε₁, and just beyond it ε is 4.1 + 4.4i perpendicular to the ab plane. Its upper end is set by the negative ε₁, and just beyond it ε is −2.1 + 2.2i along a.", "The remaining notes are on the crystal's structure and ground state.", "The crystal's relaxation moved far from the starting structure."]}, "run_times": {"this_property": ["r²SCAN+rVV10 single point with independent-particle optics (8 atoms, 288 k-points, 144-point k-mesh for the optics, 121 bands, k·p interpolation between the k-points): 60 s on 16 vCPUs (Intel Xeon)."]}}